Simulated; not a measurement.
{"formula": "Hf3RuGa3", "space_group": "Cmcm", "property": "electric field gradients and quadrupole couplings", "method": {"name": "r²SCAN", "program": "dft", "known_error": "In our tests on 74 crystals, 83 quadrupole couplings of various elements lay typically 10% from the measured ones, and within 25% four times in five, though small ones can be far off."}, "notes": ["The gradients are for atoms at rest. Vzz is the tensor's principal value of largest size. A coupling is the size of eQVzz/h, for the isotope's tabulated quadrupole moment Q (Stone, IAEA, INDC(NDS)-0833, 2021). A site's number counts its element's sites in the structure's order.", "Spin–orbit coupling is left out, which can move the gradients at and beside Hf. In our tests it moved some heavy elements' by next to nothing, and Bi's in Bi₂Se₃ by over half."], "caution": "Some of these results are doubtful; see the notes after them.", "values": {"sites": {"Hf1": {"Vzz_1e21_V_per_m2": -3.14, "asymmetry": 0.32, "isotope": "177Hf", "quadrupole_coupling_size_MHz": 256, "highest_NQR_line_MHz": 54.3}, "Hf2": {"Vzz_1e21_V_per_m2": 8.8, "asymmetry": 0.65, "isotope": "177Hf", "quadrupole_coupling_size_MHz": 717, "highest_NQR_line_MHz": 147}, "Ru": {"Vzz_1e21_V_per_m2": 5.51, "asymmetry": 0.75, "isotope": "101Ru", "quadrupole_coupling_size_MHz": 61.3, "highest_NQR_line_MHz": 16.9}, "Ga1": {"Vzz_1e21_V_per_m2": -4.3, "asymmetry": 0.62, "Vzz_axis": "along b (towards a neighbouring Hf)", "isotope": "69Ga", "quadrupole_coupling_size_MHz": 17.8, "highest_NQR_line_MHz": 9.43}, "Ga2": {"Vzz_1e21_V_per_m2": -2.89, "asymmetry": 0.2, "Vzz_axis": "at 72° to its shortest bond (to Ga)", "isotope": "69Ga", "quadrupole_coupling_size_MHz": 11.9, "highest_NQR_line_MHz": 6.01}}}, "structure": {"cell": {"a": 3.58, "b": 10.187, "c": 13.472}, "sites": [["Hf", "4c", 0, 0.0117, 0.25], ["Hf", "8f", 0, 0.3191, 0.0937], ["Ru", "4a", 0, 0, 0], ["Ga", "4c", 0, 0.7462, 0.25], ["Ga", "8f", 0, 0.4014, 0.6054]], "relaxed_in": "r²SCAN", "starting_structure": "a calculated one from the Alexandria database"}, "ground_state": {"method": "r²SCAN", "program": "dft", "energy_above_hull_meV_per_atom": 74, "magnetic_order": "none"}, "notes_on_the_results": {"notes": ["By Löwdin's projections, Ga1's p orbital along the axis of Vzz holds 0.89 electrons, and the two across it 0.81 each on average; Ga2's p orbital along the axis of Vzz holds 0.93 electrons, and the two across it 0.80 each on average. These counts move charge from anions to cations, so they compare only between sites with like neighbours, and to about 0.03 electron. In our tests an imbalance of under 0.2 electron followed the gradient poorly.", "At Hf1, Hf2 and Ru, a coarser mesh of k-points may change the gradient by up to a quarter, or by 0.04 × 10²¹ V/m² where it is small."]}, "run_times": {"this_property": ["r²SCAN single point with electric field gradients, 2 runs (14 atoms): 28 s (384 k-points) and 46 s (864 k-points) on 16 vCPUs (Intel Xeon).", "r²SCAN single point (14 atoms, 384 k-points): 51 s on 16 vCPUs (Intel Xeon).", "Together these used 33 vCPU-minutes."]}}